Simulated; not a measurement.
{"formula": "SbO(PO4)", "space_group": "P2_12_12_1", "property": "electric field gradients and quadrupole couplings", "method": {"name": "r²SCAN", "program": "dft", "known_error": "In our tests on 74 crystals, 83 quadrupole couplings of various elements lay typically 10% from the measured ones, and within 25% four times in five, though small ones can be far off."}, "notes": ["The gradients are for atoms at rest. Vzz is the tensor's principal value of largest size. A coupling is the size of eQVzz/h, for the isotope's tabulated quadrupole moment Q (Stone, IAEA, INDC(NDS)-0833, 2021). A site's number counts its element's sites in the structure's order.", "Spin–orbit coupling is left out, which can move the gradients at and beside Sb. In our tests it moved some heavy elements' by next to nothing, and Bi's in Bi₂Se₃ by over half.", "The remaining notes are on the crystal's structure and ground state.", "The gap in r²SCAN is typically 20 to 30% too narrow, by our tests."], "caution": "The crystal's structure or ground state is in some doubt; see the notes after the results.", "structure": {"cell": {"a": 4.829, "b": 8.578, "c": 8.983}, "sites": [["Sb", "4a", 0.1195, 0.1479, 0.3976], ["P", "4a", 0.1084, 0.5337, 0.7854], ["O", "4a", 0.0511, 0.5044, 0.9523], ["O", "4a", 0.0837, 0.8261, 0.0368], ["O", "4a", 0.1607, 0.0201, 0.806], ["O", "4a", 0.1791, 0.5914, 0.2428], ["O", "4a", 0.2114, 0.7005, 0.7527]], "relaxed_in": "r²SCAN", "starting_structure": "a guess, made by putting other elements into another crystal's structure, and relaxing or resizing it with learned potentials"}, "values": {"sites": {"Sb": {"Vzz_1e21_V_per_m2": 10.6, "asymmetry": 0.52, "Vzz_axis": "towards a neighbouring O", "isotope": "121Sb", "quadrupole_coupling_size_MHz": 139, "highest_NQR_line_MHz": 39.7}, "P": {"Vzz_1e21_V_per_m2": 0.95, "asymmetry": 0.36}, "O1": {"Vzz_1e21_V_per_m2": 12.4, "asymmetry": 0.49, "isotope": "17O", "quadrupole_coupling_size_MHz": 7.66, "highest_NQR_line_MHz": 2.2}, "O2": {"Vzz_1e21_V_per_m2": 12.6, "asymmetry": 0.59, "isotope": "17O", "quadrupole_coupling_size_MHz": 7.77, "highest_NQR_line_MHz": 2.2}, "O3": {"Vzz_1e21_V_per_m2": 13.3, "asymmetry": 0.39, "isotope": "17O", "quadrupole_coupling_size_MHz": 8.23, "highest_NQR_line_MHz": 2.4}, "O4": {"Vzz_1e21_V_per_m2": 13.8, "asymmetry": 0.27, "isotope": "17O", "quadrupole_coupling_size_MHz": 8.52, "highest_NQR_line_MHz": 2.52}, "O5": {"Vzz_1e21_V_per_m2": 12.1, "asymmetry": 0.45, "isotope": "17O", "quadrupole_coupling_size_MHz": 7.46, "highest_NQR_line_MHz": 2.16}}}, "ground_state": {"method": "r²SCAN", "program": "dft", "energy_above_hull_meV_per_atom": 13, "magnetic_order": "none"}, "notes_on_the_results": {"notes": ["By Löwdin's projections, Sb's p orbital along the axis of Vzz holds 0.55 electrons, and the two across it 0.56 each on average. These counts move charge from anions to cations, so they compare only between sites with like neighbours, and to about 0.03 electron. In our tests an imbalance of under 0.2 electron followed the gradient poorly.", "The remaining notes are on the crystal's structure and ground state.", "The crystal lies 13 meV per atom above another structure of this formula, a measured one (COD 1530584) in space group C2/c."]}, "run_times": {"this_property": ["r²SCAN single point with electric field gradients (28 atoms, 108 k-points): 16 s on 16 vCPUs (AMD EPYC).", "r²SCAN single point (28 atoms, 108 k-points): 20 s on 16 vCPUs (AMD EPYC).", "Together these used 9.6 vCPU-minutes."]}}